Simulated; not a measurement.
{"material": "Pm-3m NiAl(110) on Pm-3m NdB₆(111)", "family": "joints between two conductors", "design": {"substrate": "NdB6", "film": "NiAl", "fit": 1}, "method": "One abrupt interface between two stoichiometric slabs in vacuum, at 0 K, with the film strained to the substrate. Indices are on the axes of each space group's standard setting. Each crystal was relaxed beforehand in r²SCAN+rVV10 in VASP. The learned potential PET-MAD ranked its faces and endings, and with D3 chose the arrangement, and but for magnetic metals and some other magnets set the film's thinning and inner displacements and each slab's far face, which DFT holds as they are. r²SCAN+rVV10 in our DFT code (PAW, 480 eV, dipole correction) relaxed up to 6 Å on each side of the interface, and the same atoms of each slab alone, for up to three pairs of endings. The values are those of the pair with the highest work of separation less the cost of its two cuts, which is the potential's less what the bare slabs gain in DFT.", "check_against_measurements": {"summary": "The works were compared with published values for 30 pairs. The 6 pairs of solid elements, whose values rest on estimated surface energies, were 0.27 J/m² off (root mean square), but the 24 of a metal on a carbide, nitride or boride, mostly measured as liquid drops and then raised by 28% (the median by which the solid metals' calculated surface energies exceed their liquids' measured surface tensions), were 1.3 J/m² too high on average, and their differences hardly beat predicting none (1.15 against 1.26 J/m²). The work functions of 41 faces, nearly all of elements, were 0.31 eV off, and 0.11 eV too low on average. Works between other compounds, and the distance, are unchecked. About a fifth of the library was added after this comparison: most of its magnets, ordered alloys and semimetals, every crystal of over 24 atoms, and those with Pr, Nd or a noble gas.", "properties": {"work of separation": {"bar": "missed, with an error in a change of 1.18 J/m², against a bar of 0.45 and 1.44 for predicting no change", "least_change_taken_as_resolved": "1.45 J/m²"}, "contact potential": {"bar": "missed, with an error in a change of 0.41 eV, against a bar of 0.30 and 0.82 for predicting no change", "least_change_taken_as_resolved": "0.45 eV"}}}, "warnings": ["The 4f electrons of Nd are held in the core, as for a trivalent atom, by pslibrary's PAW files with an added f projector that was set by agreement with VASP.", "Nothing tests how far the two crystals would react in time, or whether this interface could be grown. Other faces, endings or oxygen contents can give very different values."], "substrate": {"formula": "NdB6", "space_group": "Pm-3m", "lattice_lengths_A": [4.124, 4.124, 4.124], "face": "(111)", "cells_in_the_ending": 1, "outer_planes_before_relaxing": "B₃, Nd at 0.5 Å, B₃ at 1.0 Å, B₃ at 2.4 Å", "on_the_relaxed_bare_face": "each element's outermost atom lies at a depth of 0.0 Å for B and 0.5 Å for Nd", "bare_work_function_eV": 4.1}, "film": {"formula": "NiAl", "space_group": "Pm-3m", "lattice_lengths_A": [2.857, 2.857, 2.857], "face": "(110)", "cells_in_the_ending": 1, "outer_planes_before_relaxing": "NiAl, NiAl at 2.0 Å", "on_the_relaxed_bare_face": "each element's outermost atom lies at a depth of 0.0 Å for Al and 0.2 Å for Ni", "note": "The lattice lengths are the unstrained crystal's, and the bare levels the strained film's.", "bare_work_function_eV": 4.93}, "fit": "10 cells of NiAl(110) on 4 of NdB₆(111), with [001] along [10-1], in 117.8 Å² and 260 atoms; the film is strained by +2.1% and +0.0% in the plane and −0.7% along its normal", "values": {"work_of_separation_J_per_m2": 2.02, "shortest_distance_across_A": 2.0, "contact_potential_eV": 0.83}, "standard_errors": {}, "definitions": {"work_of_separation_J_per_m2": "The energy to part the interface into two relaxed slabs, with the film still strained.", "shortest_distance_across_A": "The shortest distance between an atom of the substrate and one of the film.", "contact_potential_eV": "The film's work function less the substrate's, on the bare faces that join."}, "search": ["the learned potential PET-MAD, with D3's dispersion, relaxed 32 placings, and has a work of separation of 1.98 J/m² for this one", "NdB₆ ends, before relaxing and in one cell of its face, in B₃, Nd at 0.5 Å, B₃ at 1.0 Å, B₃ at 2.4 Å", "NiAl ends, before relaxing and in one cell of its face, in NiAl, NiAl at 2.0 Å", "the potential has no spin, and was given La in place of Nd"], "other_endings": [], "bonding": "shortest distance across 2.00 Å (Ni–B, the film's atom first); contacts within 1.17 times their covalent radii and 0.7 Å of both atoms' shortest: Ni–B 9.3 per nm² at 2.00–2.34 Å, Al–B 6.8 per nm² at 2.19–2.36 Å, Ni–Nd 3.4 per nm² at 2.79–3.25 Å, Al–Nd 1.7 per nm² at 3.13–3.14 Å", "structure": {"cell_A": [[5.833, 0.0, 0.0], [0.0, 20.205, 0.0], [0.0, 0.0, 35.84]], "symbols": "B B B Nd B B B B B B Nd B B B B B B Nd B B B B B B Nd B B B B B B Nd B B B B B B Nd B B B B B B Nd B B B B B B Nd B B B B B B Nd B B B B B B Nd B B B B B B Nd B B B B B B Nd B B B B B B Nd B B B B B B Nd B B B B B B Nd B B B B B B Nd B B B B B B Nd B B B B B B Nd B B B B B B Nd B B B B B B Nd B B B Ni Al Ni Al Ni Al Ni Al Ni Al Ni Al Ni Al Ni Al Ni Al Ni Al Ni Al Ni Al Ni Al Ni Al Ni Al Ni Al Ni Al Ni Al Ni Al Ni Al Ni Al Ni Al Ni Al Ni Al Ni Al Ni Al Ni Al Ni Al Ni Al Ni Al Ni Al Ni Al Ni Al Ni Al Ni Al Ni Al Ni Al Ni Al Ni Al Ni Al Ni Al Ni Al Ni Al Ni Al Ni Al Ni Al Ni Al Ni Al Ni Al Ni Al Ni Al Ni Al Ni Al Ni Al Ni Al Ni Al Ni Al Ni Al Ni Al Ni Al", "substrate_atoms": 140, "positions_from_the_learned_potential_A": [[5.03, 0.46, 6.71], [2.92, 4.12, 6.71], [0.81, 0.46, 6.71], [5.83, 3.37, 7.12], [3.78, 1.19, 7.45], [2.92, 2.67, 7.45], [2.06, 1.19, 7.45], [2.05, 2.19, 8.93], [2.92, 0.69, 8.93], [3.78, 2.18, 8.93], [2.92, 5.05, 9.49], [0.88, 2.86, 9.91], [5.83, 4.38, 9.91], [4.95, 2.86, 9.91], [4.96, 3.87, 11.35], [0.0, 2.36, 11.35], [0.87, 3.87, 11.35], [2.92, 1.68, 11.87], [3.79, 4.54, 12.33], [5.83, 1.03, 12.34], [2.04, 4.54, 12.33], [4.95, 0.53, 13.77], [2.92, 4.03, 13.75], [0.88, 0.53, 13.77], [0.01, 3.36, 14.47], [3.79, 1.19, 14.79], [2.92, 2.7, 14.79], [2.04, 1.19, 14.79], [2.04, 2.21, 16.26], [2.92, 0.69, 16.28], [3.8, 2.21, 16.26], [0.0, 20.2, 16.46], [0.89, 2.9, 17.33], [0.0, 4.44, 17.29], [4.94, 2.89, 17.33], [2.11, 5.51, 6.71], [0.0, 9.17, 6.71], [3.72, 5.52, 6.71], [2.91, 8.42, 7.12], [0.86, 6.24, 7.45], [0.0, 7.72, 7.45], [4.97, 6.24, 7.45], [4.97, 7.24, 8.93], [5.83, 5.74, 8.93], [0.86, 7.24, 8.93], [0.0, 10.1, 9.49], [3.79, 7.91, 9.91], [2.91, 9.43, 9.91], [2.04, 7.91, 9.91], [2.04, 8.92, 11.35], [2.92, 7.41, 11.35], [3.79, 8.92, 11.35], [0.0, 6.73, 11.87], [0.88, 9.6, 12.36], [2.91, 6.05, 12.33], [4.95, 9.6, 12.36], [2.04, 5.55, 13.74], [5.83, 9.08, 13.78], [3.79, 5.55, 13.74], [2.92, 8.41, 14.47], [0.87, 6.21, 14.72], [5.83, 7.73, 14.75], [4.97, 6.21, 14.72], [4.96, 7.2, 16.17], [0.0, 5.7, 16.18], [0.87, 7.2, 16.17], [2.92, 5.05, 16.45], [3.76, 7.73, 17.19], [2.91, 9.31, 17.39], [2.08, 7.73, 17.19], [5.03, 10.57, 6.71], [2.92, 14.23, 6.71], [0.81, 10.57, 6.71], [5.83, 13.47, 7.12], [3.78, 11.29, 7.45], [2.92, 12.77, 7.45], [2.06, 11.29, 7.45], [2.05, 12.29, 8.93], [2.92, 10.79, 8.93], [3.78, 12.29, 8.93], [2.92, 15.15, 9.49], [0.88, 12.97, 9.91], [5.83, 14.48, 9.91], [4.95, 12.97, 9.91], [4.96, 13.97, 11.35], [0.0, 12.46, 11.35], [0.87, 13.97, 11.35], [2.92, 11.79, 11.87], [3.79, 14.64, 12.34], [5.83, 11.12, 12.37], [2.04, 14.64, 12.34], [4.95, 10.6, 13.81], [2.91, 14.13, 13.78], [0.87, 10.59, 13.81], [0.01, 13.44, 14.38], [3.79, 11.25, 14.84], [2.91, 12.75, 14.79], [2.04, 11.25, 14.84], [2.05, 12.28, 16.28], [2.91, 10.73, 16.34], [3.77, 12.28, 16.28], [5.83, 10.16, 16.69], [0.84, 13.1, 17.12], [5.83, 14.52, 16.93], [4.98, 13.1, 17.12], [2.11, 15.62, 6.71], [0.0, 19.28, 6.71], [3.72, 15.62, 6.71], [2.91, 18.52, 7.12], [0.86, 16.34, 7.45], [0.0, 17.83, 7.45], [4.97, 16.34, 7.45], [4.97, 17.34, 8.93], [5.83, 15.84, 8.93], [0.86, 17.34, 8.93], [0.0, 20.2, 9.49], [3.79, 18.02, 9.91], [2.91, 19.54, 9.91], [2.04, 18.02, 9.91], [2.04, 19.03, 11.35], [2.92, 17.51, 11.35], [3.79, 19.03, 11.35], [0.0, 16.84, 11.87], [0.88, 19.72, 12.34], [2.91, 16.15, 12.32], [4.95, 19.72, 12.34], [2.04, 15.67, 13.74], [5.83, 19.23, 13.76], [3.79, 15.67, 13.74], [2.92, 18.53, 14.46], [0.87, 16.4, 14.7], [5.83, 17.9, 14.73], [4.95, 16.4, 14.7], [4.96, 17.36, 16.2], [5.83, 15.88, 16.09], [0.86, 17.36, 16.2], [2.91, 15.13, 16.49], [3.79, 18.0, 17.22], [2.91, 19.51, 17.25], [2.02, 18.0, 17.24], [0.01, 16.41, 28.99], [1.47, 18.43, 29.13], [0.01, 18.43, 27.05], [1.47, 16.4, 27.1], [0.01, 16.4, 25.09], [1.47, 18.42, 25.08], [0.01, 18.44, 23.11], [1.47, 16.4, 23.09], [0.01, 16.41, 21.09], [1.46, 18.41, 21.12], [0.01, 18.39, 19.18], [1.44, 16.38, 19.09], [0.01, 12.37, 28.99], [1.47, 14.39, 29.13], [0.01, 14.38, 27.05], [1.47, 12.36, 27.1], [0.01, 12.36, 25.09], [1.47, 14.38, 25.08], [0.01, 14.39, 23.08], [1.47, 12.37, 23.11], [0.01, 12.37, 21.11], [1.43, 14.37, 21.09], [0.01, 14.22, 18.91], [1.49, 12.27, 19.09], [0.01, 8.32, 28.99], [1.47, 10.35, 29.13], [0.01, 10.34, 27.05], [1.47, 8.32, 27.1], [0.01, 8.32, 25.09], [1.47, 10.34, 25.08], [0.01, 10.35, 23.13], [1.47, 8.3, 23.11], [0.01, 8.31, 21.13], [1.51, 10.34, 21.2], [0.01, 10.34, 19.43], [1.45, 8.44, 19.14], [0.01, 4.28, 28.99], [1.47, 6.31, 29.13], [0.01, 6.3, 27.05], [1.47, 4.28, 27.1], [0.01, 4.28, 25.09], [1.47, 6.3, 25.08], [0.01, 6.3, 23.05], [1.47, 4.28, 23.08], [0.01, 4.26, 21.1], [1.46, 6.31, 21.01], [0.01, 6.2, 19.01], [1.44, 4.27, 19.1], [0.01, 0.24, 28.99], [1.47, 2.26, 29.13], [0.01, 2.26, 27.05], [1.47, 0.24, 27.1], [0.01, 0.24, 25.09], [1.47, 2.26, 25.08], [0.01, 2.26, 23.08], [1.47, 0.24, 23.1], [0.01, 0.24, 21.12], [1.47, 2.26, 21.07], [0.02, 2.03, 19.03], [1.53, 0.18, 19.15], [2.93, 16.41, 28.99], [4.38, 18.43, 29.13], [2.93, 18.43, 27.05], [4.38, 16.4, 27.1], [2.93, 16.4, 25.09], [4.39, 18.42, 25.08], [2.93, 18.41, 23.1], [4.39, 16.4, 23.09], [2.93, 16.41, 21.09], [4.39, 18.41, 21.12], [2.94, 18.39, 19.08], [4.41, 16.37, 19.09], [2.93, 12.37, 28.99], [4.38, 14.39, 29.13], [2.93, 14.38, 27.05], [4.38, 12.36, 27.1], [2.93, 12.36, 25.09], [4.39, 14.38, 25.08], [2.93, 14.38, 23.08], [4.38, 12.37, 23.11], [2.93, 12.38, 21.1], [4.42, 14.37, 21.09], [2.93, 14.41, 19.27], [4.36, 12.27, 19.1], [2.93, 8.32, 28.99], [4.38, 10.35, 29.13], [2.93, 10.34, 27.05], [4.38, 8.32, 27.1], [2.93, 8.32, 25.09], [4.39, 10.34, 25.08], [2.93, 10.34, 23.14], [4.38, 8.3, 23.11], [2.92, 8.29, 21.12], [4.34, 10.34, 21.2], [2.92, 10.37, 19.23], [4.4, 8.44, 19.14], [2.93, 4.28, 28.99], [4.38, 6.31, 29.13], [2.93, 6.3, 27.05], [4.38, 4.28, 27.1], [2.93, 4.28, 25.09], [4.39, 6.3, 25.08], [2.93, 6.29, 23.05], [4.38, 4.28, 23.08], [2.93, 4.31, 21.05], [4.39, 6.31, 21.01], [2.93, 6.48, 18.96], [4.41, 4.27, 19.1], [2.93, 0.24, 28.99], [4.38, 2.26, 29.13], [2.93, 2.26, 27.05], [4.38, 0.24, 27.1], [2.93, 0.24, 25.09], [4.39, 2.26, 25.08], [2.93, 2.26, 23.09], [4.39, 0.24, 23.1], [2.93, 0.21, 21.12], [4.38, 2.26, 21.06], [2.93, 2.31, 19.11], [4.32, 0.19, 19.16]], "relaxed_positions_A": [[5.03, 0.46, 6.71], [2.92, 4.12, 6.71], [0.81, 0.46, 6.71], [5.83, 3.37, 7.12], [3.78, 1.19, 7.45], [2.92, 2.67, 7.45], [2.06, 1.19, 7.45], [2.05, 2.19, 8.93], [2.92, 0.69, 8.93], [3.78, 2.18, 8.93], [2.92, 5.05, 9.49], [0.88, 2.86, 9.91], [5.83, 4.38, 9.91], [4.95, 2.86, 9.91], [4.96, 3.87, 11.35], [0.0, 2.36, 11.35], [0.87, 3.87, 11.35], [2.92, 1.68, 11.87], [3.79, 4.53, 12.3], [5.83, 1.03, 12.31], [2.04, 4.53, 12.3], [4.95, 0.53, 13.74], [2.92, 4.03, 13.74], [0.88, 0.53, 13.74], [0.0, 3.36, 14.35], [3.8, 1.19, 14.75], [2.92, 2.71, 14.75], [2.04, 1.19, 14.75], [2.03, 2.21, 16.21], [2.92, 0.68, 16.22], [3.81, 2.21, 16.21], [0.0, 20.16, 16.41], [0.89, 2.9, 17.27], [0.0, 4.41, 17.21], [4.95, 2.9, 17.27], [2.11, 5.51, 6.71], [0.0, 9.17, 6.71], [3.72, 5.52, 6.71], [2.91, 8.42, 7.12], [0.86, 6.24, 7.45], [0.0, 7.72, 7.45], [4.97, 6.24, 7.45], [4.97, 7.24, 8.93], [5.83, 5.74, 8.93], [0.86, 7.24, 8.93], [0.0, 10.1, 9.49], [3.79, 7.91, 9.91], [2.91, 9.43, 9.91], [2.04, 7.91, 9.91], [2.04, 8.92, 11.35], [2.92, 7.41, 11.35], [3.79, 8.92, 11.35], [0.0, 6.73, 11.87], [0.88, 9.6, 12.33], [2.92, 6.06, 12.3], [4.95, 9.6, 12.33], [2.04, 5.55, 13.72], [5.83, 9.08, 13.75], [3.79, 5.55, 13.72], [2.92, 8.39, 14.39], [0.87, 6.2, 14.67], [5.83, 7.74, 14.72], [4.97, 6.2, 14.67], [4.95, 7.2, 16.12], [0.0, 5.69, 16.12], [0.88, 7.2, 16.12], [2.92, 5.06, 16.41], [3.75, 7.73, 17.14], [2.92, 9.3, 17.32], [2.08, 7.73, 17.14], [5.03, 10.57, 6.71], [2.92, 14.23, 6.71], [0.81, 10.57, 6.71], [5.83, 13.47, 7.12], [3.78, 11.29, 7.45], [2.92, 12.77, 7.45], [2.06, 11.29, 7.45], [2.05, 12.29, 8.93], [2.92, 10.79, 8.93], [3.78, 12.29, 8.93], [2.92, 15.15, 9.49], [0.88, 12.97, 9.91], [5.83, 14.48, 9.91], [4.95, 12.97, 9.91], [4.96, 13.97, 11.35], [0.0, 12.46, 11.35], [0.87, 13.97, 11.35], [2.92, 11.79, 11.87], [3.79, 14.64, 12.31], [5.83, 11.12, 12.34], [2.04, 14.64, 12.31], [4.95, 10.59, 13.78], [2.92, 14.12, 13.76], [0.88, 10.59, 13.78], [-0.0, 13.46, 14.32], [3.8, 11.24, 14.78], [2.92, 12.75, 14.73], [2.03, 11.24, 14.78], [2.05, 12.28, 16.23], [2.92, 10.7, 16.26], [3.78, 12.28, 16.23], [5.83, 10.2, 16.64], [0.85, 13.08, 17.07], [5.83, 14.51, 16.88], [4.98, 13.08, 17.06], [2.11, 15.62, 6.71], [0.0, 19.28, 6.71], [3.72, 15.62, 6.71], [2.91, 18.52, 7.12], [0.86, 16.34, 7.45], [0.0, 17.83, 7.45], [4.97, 16.34, 7.45], [4.97, 17.34, 8.93], [5.83, 15.84, 8.93], [0.86, 17.34, 8.93], [0.0, 20.2, 9.49], [3.79, 18.02, 9.91], [2.91, 19.54, 9.91], [2.04, 18.02, 9.91], [2.04, 19.03, 11.35], [2.92, 17.51, 11.35], [3.79, 19.03, 11.35], [0.0, 16.84, 11.87], [0.88, 19.72, 12.31], [2.92, 16.15, 12.3], [4.95, 19.72, 12.31], [2.04, 15.67, 13.72], [5.83, 19.23, 13.73], [3.79, 15.66, 13.72], [2.92, 18.55, 14.39], [0.88, 16.39, 14.65], [5.83, 17.89, 14.68], [4.95, 16.39, 14.65], [4.95, 17.36, 16.13], [5.83, 15.88, 16.04], [0.88, 17.36, 16.14], [2.91, 15.11, 16.44], [3.78, 17.98, 17.15], [2.92, 19.5, 17.19], [2.04, 17.99, 17.16], [0.01, 16.42, 29.01], [1.46, 18.44, 29.15], [0.01, 18.43, 27.06], [1.46, 16.41, 27.11], [0.01, 16.41, 25.11], [1.47, 18.43, 25.1], [0.01, 18.46, 23.09], [1.47, 16.41, 23.09], [0.01, 16.44, 21.08], [1.49, 18.42, 21.1], [0.01, 18.44, 19.17], [1.44, 16.39, 19.07], [0.01, 12.37, 29.01], [1.46, 14.4, 29.15], [0.01, 14.39, 27.06], [1.46, 12.37, 27.11], [0.01, 12.37, 25.11], [1.47, 14.39, 25.1], [0.01, 14.38, 23.09], [1.47, 12.38, 23.11], [0.01, 12.39, 21.1], [1.42, 14.4, 21.08], [0.01, 14.24, 18.86], [1.48, 12.29, 19.1], [0.01, 8.33, 29.01], [1.46, 10.35, 29.15], [0.01, 10.35, 27.06], [1.46, 8.33, 27.11], [0.01, 8.33, 25.11], [1.47, 10.35, 25.1], [0.01, 10.34, 23.12], [1.48, 8.31, 23.1], [0.01, 8.33, 21.13], [1.52, 10.36, 21.19], [0.01, 10.37, 19.43], [1.43, 8.46, 19.09], [0.01, 4.29, 29.01], [1.46, 6.31, 29.15], [0.01, 6.31, 27.06], [1.46, 4.29, 27.11], [0.01, 4.29, 25.11], [1.47, 6.31, 25.1], [0.01, 6.32, 23.03], [1.47, 4.29, 23.07], [0.01, 4.29, 21.08], [1.46, 6.32, 20.98], [0.01, 6.24, 18.96], [1.44, 4.27, 19.07], [0.01, 0.25, 29.01], [1.46, 2.27, 29.15], [0.01, 2.27, 27.06], [1.46, 0.25, 27.11], [0.01, 0.25, 25.11], [1.47, 2.27, 25.1], [0.01, 2.27, 23.1], [1.46, 0.26, 23.09], [0.01, 0.24, 21.06], [1.45, 2.28, 21.06], [0.01, 2.02, 18.98], [1.54, 0.2, 19.13], [2.92, 16.42, 29.01], [4.38, 18.44, 29.15], [2.92, 18.43, 27.06], [4.38, 16.41, 27.11], [2.92, 16.41, 25.11], [4.38, 18.43, 25.1], [2.92, 18.44, 23.12], [4.38, 16.41, 23.09], [2.92, 16.4, 21.06], [4.36, 18.42, 21.1], [2.93, 18.41, 19.04], [4.4, 16.39, 19.07], [2.92, 12.37, 29.01], [4.38, 14.4, 29.15], [2.92, 14.39, 27.06], [4.38, 12.37, 27.11], [2.92, 12.37, 25.11], [4.38, 14.39, 25.1], [2.92, 14.38, 23.08], [4.38, 12.38, 23.11], [2.92, 12.41, 21.08], [4.43, 14.4, 21.08], [2.92, 14.39, 19.25], [4.37, 12.29, 19.1], [2.92, 8.33, 29.01], [4.38, 10.35, 29.15], [2.92, 10.35, 27.06], [4.38, 8.33, 27.11], [2.92, 8.33, 25.11], [4.38, 10.35, 25.1], [2.92, 10.35, 23.15], [4.37, 8.31, 23.1], [2.92, 8.31, 21.07], [4.33, 10.36, 21.19], [2.92, 10.37, 19.2], [4.41, 8.46, 19.09], [2.92, 4.29, 29.01], [4.38, 6.31, 29.15], [2.92, 6.31, 27.06], [4.38, 4.29, 27.11], [2.92, 4.29, 25.11], [4.38, 6.31, 25.1], [2.92, 6.3, 23.03], [4.38, 4.29, 23.08], [2.92, 4.32, 21.04], [4.39, 6.32, 20.98], [2.92, 6.48, 18.93], [4.4, 4.28, 19.07], [2.92, 0.25, 29.01], [4.38, 2.27, 29.15], [2.92, 2.27, 27.06], [4.38, 0.25, 27.11], [2.92, 0.25, 25.11], [4.38, 2.27, 25.1], [2.92, 2.26, 23.09], [4.39, 0.26, 23.09], [2.92, 0.25, 21.12], [4.4, 2.28, 21.06], [2.92, 2.32, 19.14], [4.3, 0.2, 19.14]], "largest_force_eV_per_A": 0.037}, "run_times": ["structure search with the learned potential PET-MAD and D3 (260 atoms): 729 s on 16 vCPUs (AMD EPYC).", "r²SCAN+rVV10 relaxation of a slab in our DFT code, 3 runs (120 to 260 atoms): 205 to 1,481 s each on 16 vCPUs (AMD EPYC).", "r²SCAN+rVV10 single point of a slab in our DFT code, 3 runs (120 to 260 atoms): 76 to 746 s each on 16 vCPUs (AMD EPYC)."]}